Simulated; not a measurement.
{"formula": "TiCoNiGe", "space_group": "I-4m2", "property": "optical response and colour of a metal", "method": {"name": "r²SCAN", "program": "dft", "known_error": "In our tests on 21 metals, its reflectance near 633 nm missed the measured one by 4 percentage points in the median, but by 19 to 28 in copper, TiN and AuAl₂, and in an earlier test by 38 in VN."}, "notes": ["The spectrum is that of independent particles, without local fields or spin–orbit coupling. The free electrons' damping isn't calculated, but taken as 0.1 eV. The transitions between bands are smeared by 0.1 eV, and their lifetimes, which would smooth peaks and dips, are left out.", "A reflectance is a flat surface's at normal incidence, and the colour is that of its mirror reflection in daylight. They and ε are means over polarisations. The film is free-standing and has that mean ε, and the sunlight is AM1.5G. The sphere is far smaller than the wavelength, and a value for a range is a mean over photon energy.", "These are the figures of the magnetic order that is given, and can change much with that order. The plasma energy and colour can be far off if the moments are false.", "The lowest plasmon is taken as the first energy at which ε₁ rises through zero with an ε₂ under 2, or under 5 if that zero is sharp. The strongest peak of energy loss can lie far higher. Over 8 eV ε₁ often grazes zero, so the plasmon can be many eV wide, and another zero could have counted. Its energy hasn't been tested against measurement.", "The remaining notes are on the crystal's structure and ground state.", "r²SCAN puts the magnetic metals Cr, Fe and Co too low in energy beside many of their compounds, so one that has been made can seem unstable, most of all where that element is among its competing phases.", "r²SCAN can give a metal moments that are too large, or that the real one lacks, and can choose the wrong order."], "values": {"unscreened_plasma_energy_of_free_electrons_eV": 3.14, "least_unscreened_plasma_energy_over_polarisations_eV": 2.69, "polarisation_of_plasmon_and_onset": "along c", "lowest_plasmon_eV": 18.71, "interband_onset_eV": null, "reflectance_percent": {"450 nm": 50, "550 nm": 49, "633 nm": 51, "650 nm": 51}, "permittivity_at_633_nm": {"ε1": 13, "ε2": 22}, "interband_ε2": {"0.5 eV": 22, "0.75 eV": 22, "1 eV": 22, "1.25 eV": 21, "1.5 eV": 23, "2 eV": 23, "3 eV": 23, "5 eV": 9.2}, "colour_CIELAB": {"L*": 76, "a*": 2, "b*": 0, "C*": 2}, "sunlight_absorbed_by_an_opaque_piece_percent": 48, "daylight_through_a_10_nm_film_percent": 20, "width_of_hyperbolic_range_eV": 0.0, "absorption_of_a_small_sphere_in_water_um2_per_um3": {"400 to 700 nm": 8.8, "700 to 1350 nm": 3.5}, "mean_interband_ε2_from_800_to_2500_nm": 22}, "structure": {"cell": {"a": 3.901, "c": 6.494}, "sites": [["Ti", "2a", 0, 0, 0], ["Co", "2c", 0, 0.5, 0.25], ["Ni", "2d", 0, 0.5, 0.75], ["Ge", "2b", 0, 0, 0.5]], "relaxed_in": "r²SCAN", "starting_structure": "a calculated one from the Alexandria database"}, "ground_state": {"method": "r²SCAN", "program": "dft", "energy_above_hull_meV_per_atom": 109, "magnetic_order": "ferromagnetic"}, "notes_on_the_results": {"notes": ["The free electrons' plasma energy is 3.14 eV (2.7 across c and 3.9 along c). The plasmon is given for light polarised along c, where the crystal conducts best. That polarisation's ε₁ first rises through zero at 0.70 eV, but with an ε₂ of 40 that is too damped to count as a plasmon. The lowest zero that is sharp, or has little loss, is the plasmon at 18.71 eV.", "Up to 8 eV, the mean ε₂ of the transitions between bands has local peaks of 23 at 1.6 eV and 24 at 3.2 eV. For light polarised along c, the ε₂ of the transitions between bands is already over 1 at 0.3 eV, the lowest energy that is looked at, so no onset is given. A clear window, in which it stays under 1 just above the plasmon, is looked for only where the plasmon lies under 5 eV.", "At 633 nm, depending on the polarisation, it reflects 50% across c and 53% along c, a contrast of 3 points.", "The absorption of a small sphere of it in water has no strong, clear peak between 0.5 and 5 eV, but rises to 58 μm² per μm³ by 5 eV. The sphere's plasmon needs ε₁ near −3.5 and a small ε₂.", "From 6.11 eV to 6.37 eV, ε₁ is negative for one polarisation and positive for another, and that is the widest of several such stretches. But to count as hyperbolic it has to be larger in size than ε₂ in both, and no such range is 0.05 eV wide. Within that stretch it comes nearest at 6.28 eV, where ε is 0.85 + 8.6i across c and −2.7 + 7.3i along c."]}, "run_times": {"this_property": ["r²SCAN single point with independent-particle optics (4 atoms, 4,500 k-points, 2,250-point k-mesh for the optics, 64 bands, k·p interpolation between the k-points, spin-polarised): 3.7 min on 4 vCPUs (Intel Xeon)."]}}